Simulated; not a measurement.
{"series": "In through graphene with a single C vacancy, under biaxial tension", "what_changes": "the strain", "about": "These values are gathered from the members' own records, and the series may have further members that aren't given here. A pair of members is compared in the methods that have both. The methods disagree on it if two put it in opposite orders, each by more than any stated margin, and it's otherwise too close to tell if one is within that margin. Signs are counted likewise. A percentage is null where the mean size is within the margin. Agreement between methods doesn't show that they're right.", "quantities": [{"quantity": "the barrier for one neutral atom to pass through, from where it lands on the upper face (0 where it falls into the opening; a low one can hide a deep trap, as it leaves out the energy to get away), in eV", "methods_and_checks": ["Plane-wave PAW DFT in our DFT code, on a neutral, free-standing sheet. r²SCAN+rVV10 (in TaS₂ and NbS₂, rev-vdW-DF2) relaxed the minima and paths, which the learned potential PET-MAD-S 1.6 proposed, and the other functionals are single points at its structures. The barriers are unchecked, as we found no measured one for a metal's passage through a known opening. Against related measurements, mostly on supported sheets or bulk crystals, r²SCAN+rVV10 missed two of our marks. Taking a top under the free atom's energy plus 0.3 eV as passable, it gave 4 of 5 reported outcomes (3 of them inferred with DFT's help), but not the only one that was blocked, Au at bilayer silica. For K on graphene it gave a binding 46% (0.46 eV) stronger, and a height just over 7% lower, than those on graphite, against marks of 25% and 7%. It met our marks on 6 bond lengths in graphene's holes (1.2% off on average; 4 are EXAFS fits of N-doped carbon powders) and on adatoms' sites and magnetism (5 of 6 right, but not Co's site). The search can miss a lower path or minimum. A second one, with other random starts and twice the effort, moved 5 of 58 random cases' barriers by over 0.1 eV: one down by 0.4 eV (53%), and four up by 8 to 14%. Another learned potential led DFT to a barrier over 0.1 eV lower in 2 of 27 (by 4 to 5%), and to such a deeper minimum in 1 of 28 (by 7% of its binding). Cells about twice as large moved 10 barriers by 0.05 eV on average (1.5% of their mean, but 45% of the smallest), and their binding energies by up to 7%, though the cases that depend most on the k-mesh weren't among them. In 4 cases VASP, on the same structures, differed by up to 0.02 eV in the barrier (at most 8%) and up to 0.13 eV in the binding energy (29% of that one)."], "members": [{"member": "0%", "r²SCAN+rVV10": 4.0, "HSE06+rVV10": 3.73, "rev-vdW-DF2": 4.33, "RPBE": 4.6}, {"member": "2%", "note": "In r²SCAN+rVV10 the cell's moment is 3 μB at the upper landing and 1 at the top, so the barrier assumes that the spin changes freely on the way.", "r²SCAN+rVV10": 2.92, "HSE06+rVV10": 2.44, "rev-vdW-DF2": 3.02, "RPBE": 3.34}, {"member": "4%", "note": "In r²SCAN+rVV10 the cell's moment is 3 μB at the upper landing and 1 at the top, so the barrier assumes that the spin changes freely on the way. In r²SCAN+rVV10 the opening holds the atom 1.8 eV more tightly than the perfect sheet does, so getting away costs more than passing.", "r²SCAN+rVV10": 1.38, "HSE06+rVV10": 0.77, "rev-vdW-DF2": 1.57, "RPBE": 1.98}, {"member": "6%", "note": "In r²SCAN+rVV10 the opening holds the atom 2.3 eV more tightly than the perfect sheet does, so getting away costs more than passing.", "r²SCAN+rVV10": 0.38, "HSE06+rVV10": 0.23, "rev-vdW-DF2": 0.54, "RPBE": 0.68}], "agreement": {"margin": 0.1, "all methods": {"on_each_member's_sign": {"agree": 4, "disagree": 0}, "on_each_pair's_order": {"agree": 6, "disagree": 0}}, "HSE06+rVV10 against r²SCAN+rVV10": {"on_each_member's_sign": {"agree": 4, "disagree": 0}, "on_each_pair's_order": {"agree": 6, "disagree": 0}, "mean_difference": -0.377, "mean_absolute_difference_as_percent_of_the_mean_size": 17.4, "mean_absolute_difference_in_changes_between_members_as_percent_of_their_mean_size": 12.8}, "rev-vdW-DF2 against r²SCAN+rVV10": {"on_each_member's_sign": {"agree": 4, "disagree": 0}, "on_each_pair's_order": {"agree": 6, "disagree": 0}, "mean_difference": 0.195, "mean_absolute_difference_as_percent_of_the_mean_size": 9.0, "mean_absolute_difference_in_changes_between_members_as_percent_of_their_mean_size": 5.8}, "RPBE against r²SCAN+rVV10": {"on_each_member's_sign": {"agree": 4, "disagree": 0}, "on_each_pair's_order": {"agree": 6, "disagree": 0}, "mean_difference": 0.48, "mean_absolute_difference_as_percent_of_the_mean_size": 22.1, "mean_absolute_difference_in_changes_between_members_as_percent_of_their_mean_size": 8.7}}}, {"quantity": "the atom's binding energy in the deepest minimum that was found at the opening with the sheet's atoms in their places, from the free atom (positive where it binds), in eV", "methods_and_checks": ["Plane-wave PAW DFT in our DFT code, on a neutral, free-standing sheet. r²SCAN+rVV10 (in TaS₂ and NbS₂, rev-vdW-DF2) relaxed the minima and paths, which the learned potential PET-MAD-S 1.6 proposed, and the other functionals are single points at its structures. The barriers are unchecked, as we found no measured one for a metal's passage through a known opening. Against related measurements, mostly on supported sheets or bulk crystals, r²SCAN+rVV10 missed two of our marks. Taking a top under the free atom's energy plus 0.3 eV as passable, it gave 4 of 5 reported outcomes (3 of them inferred with DFT's help), but not the only one that was blocked, Au at bilayer silica. For K on graphene it gave a binding 46% (0.46 eV) stronger, and a height just over 7% lower, than those on graphite, against marks of 25% and 7%. It met our marks on 6 bond lengths in graphene's holes (1.2% off on average; 4 are EXAFS fits of N-doped carbon powders) and on adatoms' sites and magnetism (5 of 6 right, but not Co's site). The search can miss a lower path or minimum. A second one, with other random starts and twice the effort, moved 5 of 58 random cases' barriers by over 0.1 eV: one down by 0.4 eV (53%), and four up by 8 to 14%. Another learned potential led DFT to a barrier over 0.1 eV lower in 2 of 27 (by 4 to 5%), and to such a deeper minimum in 1 of 28 (by 7% of its binding). Cells about twice as large moved 10 barriers by 0.05 eV on average (1.5% of their mean, but 45% of the smallest), and their binding energies by up to 7%, though the cases that depend most on the k-mesh weren't among them. In 4 cases VASP, on the same structures, differed by up to 0.02 eV in the barrier (at most 8%) and up to 0.13 eV in the binding energy (29% of that one)."], "members": [{"member": "0%", "r²SCAN+rVV10": 2.61, "HSE06+rVV10": 2.68, "rev-vdW-DF2": 2.71, "RPBE": 2.18}, {"member": "2%", "r²SCAN+rVV10": 2.91, "HSE06+rVV10": 3.04, "rev-vdW-DF2": 2.77, "RPBE": 2.13}, {"member": "4%", "r²SCAN+rVV10": 3.06, "HSE06+rVV10": 3.17, "rev-vdW-DF2": 3.03, "RPBE": 2.38}, {"member": "6%", "r²SCAN+rVV10": 3.72, "HSE06+rVV10": 4.27, "rev-vdW-DF2": 3.72, "RPBE": 2.8}], "agreement": {"margin": 0.1, "all methods": {"on_each_member's_sign": {"agree": 4, "disagree": 0}, "on_each_pair's_order": {"agree": 5, "disagree": 0, "too_close_to_tell": 1}}, "HSE06+rVV10 against r²SCAN+rVV10": {"on_each_member's_sign": {"agree": 4, "disagree": 0}, "on_each_pair's_order": {"agree": 6, "disagree": 0}, "mean_difference": 0.215, "mean_absolute_difference_as_percent_of_the_mean_size": 7.0, "mean_absolute_difference_in_changes_between_members_as_percent_of_their_mean_size": 42.0}, "rev-vdW-DF2 against r²SCAN+rVV10": {"on_each_member's_sign": {"agree": 4, "disagree": 0}, "on_each_pair's_order": {"agree": 5, "disagree": 0, "too_close_to_tell": 1}, "mean_difference": -0.0175, "mean_absolute_difference_as_percent_of_the_mean_size": 2.2, "mean_absolute_difference_in_changes_between_members_as_percent_of_their_mean_size": 21.6}, "RPBE against r²SCAN+rVV10": {"on_each_member's_sign": {"agree": 4, "disagree": 0}, "on_each_pair's_order": {"agree": 5, "disagree": 0, "too_close_to_tell": 1}, "mean_difference": -0.703, "mean_absolute_difference_as_percent_of_the_mean_size": 22.8, "mean_absolute_difference_in_changes_between_members_as_percent_of_their_mean_size": 45.1}}}]}